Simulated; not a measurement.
{"formula": "Ba2AgSb", "space_group": "Fm-3m", "property": "point defect", "of": {"defect": "Sb vacancy"}, "method": {"name": "DD-RSH-CAM supercell at one k-point, with the atoms held where r²SCAN+rVV10 left them after a search in PBEsol, and corrected for its size", "program": "VASP 6.6.1, with our DFT code for the band gap and the permittivities, and pydefect 0.10.1 for the correction"}, "notes": ["Charges from +3 to −1 were calculated, in a supercell of 48 atoms whose images lie 11.7 Å apart. There, at one mean-value k-point, away from Γ, VASP relaxed ten defect structures with PBEsol, and then, with r²SCAN+rVV10, the best at each charge that the defect held. A relaxation stops, often at its first step in the second functional, once it is predicted to gain under 4 meV more in the first or 8 meV in the second, and that gain is counted. One that runs out of steps may have up to 50 meV left. The size correction (after Kumagai and Oba) uses a static permittivity of 34.", "A shallow level's depth isn't the hybrid's own, since the model takes its mass and permittivity from the study in r²SCAN."], "caution": "Some of these results are doubtful; see the notes after them.", "values": {"host_band_gap_eV": 0.34, "stable_charges": [1, 0], "transition_levels": [{"charges": "+1/0", "above_valence_band_eV": 0.34, "below_conduction_band_eV": 0.0, "kind": "shallow donor"}]}, "structure": {"cell": {"a": 8.259}, "sites": [["Ba", "8c", 0.25, 0.25, 0.25], ["Ag", "4a", 0, 0, 0], ["Sb", "4b", 0.5, 0.5, 0.5]], "relaxed_in": "r²SCAN+rVV10", "starting_structure": "a calculated one from the Alexandria database"}, "ground_state": {"method": "r²SCAN+rVV10", "program": "our DFT code", "energy_above_hull_meV_per_atom": 48, "magnetic_order": "none"}, "notes_on_the_results": {"notes": ["VASP then ran DD-RSH-CAM on two of the defect's structures and on the perfect cell, with the atoms held. Those are the states that were stable in r²SCAN or might become so, and the hybrid hasn't tested any other charge. The valence-band top is the perfect cell's highest level, moved by r²SCAN's step from its k-point to the true top, and the gap of 0.3 eV is DD-RSH-CAM's by our DFT code. These values leave out spin–orbit coupling, which hardly changes the ground state's gap. DD-RSH-CAM's share of exact exchange falls from 100% at short range to 5% at long range, which is the inverse of the crystal's electronic permittivity, and is half way between at 0.4 Å.", "As the Fermi level rises through the gap, the defect's charge goes from +1 to 0. (+1/0) is shallow: no deeper state of its electron was found, and a hydrogen-like model with a calculated band mass of 0.18 free-electron masses binds it by under 0.01 eV. No negative state was found to be stable in the gap.", "Counting from the valence-band top, the study from r²SCAN+rVV10's energies, in HSE06's gap of 0.5 eV, has (+1/0) shallow, under 0.01 eV from the conduction-band bottom by a hydrogen-like model.", "At a charge of +1, its 8 nearest Ba (at first 3.58 Å away) move about 0.05 Å outwards, and its 6 nearest Ag (at first 4.13 Å away) move about 0.1 Å inwards.", "In DD-RSH-CAM some of the charge is in a band at a charge of 0, so that state is left out.", "These further numbers aren't settled. A state at a charge of 0 isn't counted, since some of the charge is in a band. If it is counted, then by DD-RSH-CAM's own states, at +1 and 0, (+1/0) lies 0.16 eV inside the conduction band. The energy of so spread an electron depends on the cell. At its one k-point, the perfect crystal's lowest empty level lies 0.32 eV above the conduction-band bottom, and the electron gains up to 0.08 eV by exchange with itself.", "The remaining notes are on the crystal's structure and ground state.", "In r²SCAN+rVV10, a gap as narrow as this crystal's is often half the real one, or less."], "on_the_method": {"known_error": "This sort of defect wasn't checked systematically, but donors' levels deeper than 0.1 eV were 0.4 eV from measured ones on average, and anion vacancies' 0.2 eV."}}, "run_times": {"this_property": ["Our DFT code, r²SCAN DFPT permittivity and Born charges with their ground state (4 atoms, 6×6×6 k-mesh, 9×9×9 k-mesh for the density and further k-points of its own for the field's response): 97 s on 4 vCPUs (Intel Xeon).", "Our DFT code, RPA@r²SCAN dielectric matrix at one q-point with its ground state (4 atoms, 4 k-points, 1,264 empty bands, 150 eV screening cutoff): 7 s on 16 vCPUs (AMD EPYC).", "Our DFT code, DD-RSH-CAM single point (4 atoms, 5×5×5 k-mesh): 22 s on 16 vCPUs (Intel Xeon).", "Our DFT code, DD-RSH-CAM's screened stand-in single point with band energies (4 atoms, 5×5×5 k-mesh, bands at 5 k-points): 40 s on 16 vCPUs (AMD EPYC).", "Our DFT code, r²SCAN single point, 2 runs (4 atoms): 5 s (4×4×4 k-mesh) and 6 s (7×7×7 k-mesh) on 4 vCPUs (AMD EPYC).", "Our DFT code, r²SCAN single point with band energies, 4 runs (4 atoms, 6×6×6 k-mesh): from 5 s (bands at 7 k-points) to 8 s (bands at 49 k-points) on 4 vCPUs (AMD EPYC), summing to 26 s.", "Our DFT code, HSE06 single point with band energies (4 atoms, 5×5×5 k-mesh, bands at 5 k-points): 57 s on 16 vCPUs (AMD EPYC).", "Our DFT code, r²SCAN single point with band energies (4 atoms, 5×5×5 k-mesh, bands at 4 k-points): 5 s on 4 vCPUs (Intel Xeon).", "Our DFT code, r²SCAN DFPT Γ-point phonons, permittivity and Born charges with their ground state (4 atoms, 6×6×6 k-mesh, 9×9×9 k-mesh for the density and further k-points of its own for the field's response): 98 s on 4 vCPUs (Intel Xeon).", "pydefect, finite-size charge corrections, 10 runs: 2 to 4 s each on 4 vCPUs, summing to 25 s.", "Its runs, timed or not, include those on the perfect crystal, and the semilocal search for the defect's structures."]}}